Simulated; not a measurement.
{"series": "Scattering at the faces of RuAl (CsCl type), with one adsorbed H in the cell", "what_changes": "the face", "about": "These values are gathered from the members' own records, and the series may have further members that aren't given here. A pair of members is compared in the methods that have both. The methods disagree on it if two put it in opposite orders, each by more than any stated margin, and it's otherwise too close to tell if one is within that margin. Signs are counted likewise. A percentage is null where the mean size is within the margin. Agreement between methods doesn't show that they're right.", "quantities": [{"quantity": "the defect's cross-section, in Å²", "methods_and_checks": ["Plane-wave PAW DFT in the DFT code gave the probabilities with which the face reflects each Bloch state at the Fermi level of a half-infinite crystal into each other one. Boltzmann's equation then gave what that costs a current along the face, with the crystal's own band velocities and one mean free path for all states. Nothing is fitted. Structures were relaxed in r²SCAN (with rVV10 under a sheet), in cells about 1 nm wide, but for steps and ordered layers. A learned potential first relaxed any defects and roughness, and annealed or melted any cover that was laid at random, which may have ordered. All methods share those structures. Faces and their endings were chosen by their geometry, and not by their energies. drift_lost is 0 for a face that keeps every electron's velocity along it, and 1 for a diffuse one, and it passes 1 where electrons are turned back. One minus it is the specularity that gives a thick film the same resistivity under Fuchs' boundary condition on this crystal's own Fermi surface. That isn't the one that the free-electron formula would fit, nor the share that keeps its wavevector. The added resistivity times the thickness is for one such face on a film that is much thicker than the mean free path, and doesn't depend on that path. Both are means over the current's directions in the face, unless one is named. A point defect's cross-section is the rise in drift_lost over the flat bare face's, times the area for each defect. The atoms are frozen. Left out are roughness on scales beyond the cell, any conduction by surface states or by a covering layer itself, collisions while an electron lingers at the face, and a thin film's own quantised bands. This method missed its lab check. The main method differed from 14 measured rises in resistivity of thin single-crystal films, of 6 elemental metals, by a factor of 1.8 on average (all too low), with a guessed roughness or cover and the other face diffuse. In the one magnet it was over fourfold too low. It differed from 12 measured effects of covering or roughening a face by a factor of 2.0 on average, and on differences between one metal's covers did hardly better than predicting none. Nearly all of those measurements are from one laboratory. No compound has a firm check. Earlier calculations of scattering at faces missed too. For adsorbates in eight small cells, a cutoff of 570 eV, a thicker slab and a denser self-consistent mesh each moved drift_lost by at most 1.5%, four times the summed k-points by at most 3% (but one bare face's by 7%), and a deeper and finer relaxation by at most 6%. Cells 1.5 times as wide moved it by at most 3% for four rough faces and by +13% for an oxidised one, and raised four lone adsorbates' cross-sections by 0 to 23%. A smearing of 0.2 eV can itself change a face's reflections. Quantum wave packets, in tight-binding models fitted to DFT, were run on wide unrelaxed films 4 to 10 nm thick, with a lifetime of 15 fs. Their rise over the bulk's resistivity was the following multiple of this model's for the same finite film: 1.07 to 1.4 for rough Cu(111) and Cu(100), 1.4 to 1.6 for rough Rh(111), 1.6 to 2.4 for rough Mo(100), 0.8 to 0.9 for flat Cu(111), 1.2 to 1.3 for flat Rh(111), and 1.6 to 1.9 for flat Mo(100). On flat Cu(100) they gave a rise of 2 to 4%, where this model gives under 0.5%."], "members": [{"member": "RuAl(100), ending in Al", "note": "It has one in each 142 Å². Its own record has a doubt."}, {"member": "RuAl(110)", "note": "It has one in each 101 Å².", "r²SCAN": 5.0, "PBEsol": 5.0, "LAK": 5.8}]}, {"quantity": "the rise in resistivity times thickness for one defect on each nm², in µΩ cm nm", "methods_and_checks": ["Plane-wave PAW DFT in the DFT code gave the probabilities with which the face reflects each Bloch state at the Fermi level of a half-infinite crystal into each other one. Boltzmann's equation then gave what that costs a current along the face, with the crystal's own band velocities and one mean free path for all states. Nothing is fitted. Structures were relaxed in r²SCAN (with rVV10 under a sheet), in cells about 1 nm wide, but for steps and ordered layers. A learned potential first relaxed any defects and roughness, and annealed or melted any cover that was laid at random, which may have ordered. All methods share those structures. Faces and their endings were chosen by their geometry, and not by their energies. drift_lost is 0 for a face that keeps every electron's velocity along it, and 1 for a diffuse one, and it passes 1 where electrons are turned back. One minus it is the specularity that gives a thick film the same resistivity under Fuchs' boundary condition on this crystal's own Fermi surface. That isn't the one that the free-electron formula would fit, nor the share that keeps its wavevector. The added resistivity times the thickness is for one such face on a film that is much thicker than the mean free path, and doesn't depend on that path. Both are means over the current's directions in the face, unless one is named. A point defect's cross-section is the rise in drift_lost over the flat bare face's, times the area for each defect. The atoms are frozen. Left out are roughness on scales beyond the cell, any conduction by surface states or by a covering layer itself, collisions while an electron lingers at the face, and a thin film's own quantised bands. This method missed its lab check. The main method differed from 14 measured rises in resistivity of thin single-crystal films, of 6 elemental metals, by a factor of 1.8 on average (all too low), with a guessed roughness or cover and the other face diffuse. In the one magnet it was over fourfold too low. It differed from 12 measured effects of covering or roughening a face by a factor of 2.0 on average, and on differences between one metal's covers did hardly better than predicting none. Nearly all of those measurements are from one laboratory. No compound has a firm check. Earlier calculations of scattering at faces missed too. For adsorbates in eight small cells, a cutoff of 570 eV, a thicker slab and a denser self-consistent mesh each moved drift_lost by at most 1.5%, four times the summed k-points by at most 3% (but one bare face's by 7%), and a deeper and finer relaxation by at most 6%. Cells 1.5 times as wide moved it by at most 3% for four rough faces and by +13% for an oxidised one, and raised four lone adsorbates' cross-sections by 0 to 23%. A smearing of 0.2 eV can itself change a face's reflections. Quantum wave packets, in tight-binding models fitted to DFT, were run on wide unrelaxed films 4 to 10 nm thick, with a lifetime of 15 fs. Their rise over the bulk's resistivity was the following multiple of this model's for the same finite film: 1.07 to 1.4 for rough Cu(111) and Cu(100), 1.4 to 1.6 for rough Rh(111), 1.6 to 2.4 for rough Mo(100), 0.8 to 0.9 for flat Cu(111), 1.2 to 1.3 for flat Rh(111), and 1.6 to 1.9 for flat Mo(100). On flat Cu(100) they gave a rise of 2 to 4%, where this model gives under 0.5%."], "members": [{"member": "RuAl(100), ending in Al", "note": "It has one in each 142 Å². Its own record has a doubt."}, {"member": "RuAl(110)", "note": "It has one in each 101 Å².", "r²SCAN": 0.55, "PBEsol": 0.54, "LAK": 0.64}]}]}